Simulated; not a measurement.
{"formula": "BaCuRuF7", "space_group": "Cc", "property": "Mössbauer parameters", "of": {"nucleus": "99Ru"}, "method": {"name": "r²SCAN", "program": "dft", "known_error": "In our tests its isomer shifts missed 11 measured ones by 0.06 mm/s on average, of a range of 1.9."}, "notes": ["The parameters are for atoms at rest. Velocities are for the γ ray of 89.4 keV. The coupling is eQVzz, for the excited level's tabulated quadrupole moment Q of +231 mb (Stone, IAEA, INDC(NDS)-0833, 2021).", "The hyperfine field rests on the calculated magnetic order, leaves out its orbital and dipolar parts, which can be as large, and isn't given as a value. In our tests on two oxides, with parallel spins, it was 0.9 and 2.9 times the measured one.", "The isomer shift is against Ru metal, from the density at the nucleus by a straight line that is fitted to the measured shifts of 11 sites. Four of those are complex ions, which we calculated in salts of our own choice. We haven't compared this nucleus's calculated couplings with measured ones.", "The gradients are those of the magnetic state, whose order, uneven filling of the orbitals or slight distortion can give a site a gradient or an asymmetry that the structure's symmetry forbids.", "The gradient at Ru depends on how its open d shell is filled, which spin–orbit coupling, left out here, can change. In our tests on four salts of Fe with nearly degenerate d orbitals, the splittings were mostly 1.6 to 3 times too large.", "The remaining notes are on the crystal's structure and ground state.", "r²SCAN can choose the wrong magnetic order, or give one to a crystal that really has none."], "caution": "The crystal's structure or ground state is in some doubt; see the notes after the results.", "values": {"sites": {"Ru": {"isomer_shift_mm_per_s": -0.74, "quadrupole_coupling_mm_per_s": -1.54, "Vzz_1e21_V_per_m2": -19.9, "asymmetry": 0.08, "Vzz_axis": "towards a neighbouring F", "contact_hyperfine_field_T": null}}}, "structure": {"cell": {"a": 10.822, "b": 10.066, "c": 5.642, "beta": 119.44}, "sites": [["Ba", "4a", 0, 0.1818, 0], ["Cu", "4a", 0.1906, 0.404, 0.6244], ["Ru", "4a", 0.3185, 0.1151, 0.8638], ["F", "4a", 0.0132, 0.3105, 0.5169], ["F", "4a", 0.1248, 0.4253, 0.2386], ["F", "4a", 0.1286, 0.0493, 0.7466], ["F", "4a", 0.2608, 0.2852, 0.9731], ["F", "4a", 0.265, 0.1936, 0.5095], ["F", "4a", 0.3749, 0.457, 0.7252], ["F", "4a", 0.3749, 0.0554, 0.2415]], "relaxed_in": "r²SCAN", "starting_structure": "a calculated one from the Open Quantum Materials Database"}, "ground_state": {"method": "r²SCAN", "program": "dft", "energy_above_hull_meV_per_atom": 39, "magnetic_order": "ferromagnetic"}, "notes_on_the_results": {"notes": ["At Ru the calculation gives a contact hyperfine field of −23.6 T, counted as positive along the crystal's net spin moment.", "By Löwdin's projections, Ru's d orbitals hold 6.24 electrons, and dxy + dx²−y² − (dxz + dyz)/2 − dz² is −0.71, with z along the axis of Vzz. These counts move charge from anions to cations, so they compare only between sites with like neighbours, and to about 0.03 electron. A positive imbalance makes Vzz more positive, but uneven p orbitals, which aren't counted, often outweigh it.", "The remaining notes are on the crystal's structure and ground state.", "Without a U, the gap in r²SCAN of a compound with moments on an open d shell can be several times too narrow.", "The ground state leaves out spin–orbit coupling, which is strong on Ru, and can change or remove the moments, and with them the order and any gap."]}, "run_times": {"this_property": ["r²SCAN single point with electric field gradients (20 atoms, 144 k-points, spin-polarised): 1.8 min on 16 vCPUs (AMD EPYC).", "r²SCAN single point (20 atoms, 144 k-points, spin-polarised): 2.1 min on 16 vCPUs (AMD EPYC).", "Together these used 62 vCPU-minutes."]}}